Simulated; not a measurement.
{"formula": "AuNpO5", "space_group": "C2/m", "property": "effective masses", "method": {"name": "r²SCAN without spin–orbit coupling or phonons, as the bare bands' conductivity masses, averaged over each edge's carriers at 300 K", "program": "The DFT code and BoltzTraP2 26.3.1"}, "notes": ["A carrier's mass is the harmonic mean over directions.", "The distance to the next band is the least at one k-point, among the states within 0.1 eV of the edge.", "A density-of-states mass gives the effective density of states at 300 K, and can lie under the conductivity mass where a band isn't parabolic.", "In reality an actinide's 5f bands are much changed by spin–orbit coupling and by correlation, which are left out, so the figures for any edge that is made of them are only a rough guide.", "Coordinates of k are in the reciprocal axes of the conventional cell.", "The remaining notes are on the crystal's structure and ground state.", "Where empty 5f levels set the gap, that in r²SCAN can be far narrower than a hybrid functional's, and we haven't tested it against measurement.", "With spin–orbit coupling a gap in r²SCAN is usually too narrow, so it needn't be nearer the real one than the gap without."], "caution": "Some of these results are doubtful; see the notes after them.", "values": {"electron_mass_mₑ": 15, "electron_masses_by_direction_mₑ": {"at 17° from c": 12, "along b": 13, "at 17° from the normal to the bc plane": 21}, "electron_density_of_states_mass_mₑ": 8.4, "effective_density_of_conduction_states_at_300_K_per_cm3": 6.1e+20, "conduction_bottom_at": "zone-boundary point k = (0.5, 0.5, −0.5)", "distance_to_the_next_conduction_band_eV": 0.02, "hole_mass_mₑ": 1.4, "hole_masses_by_direction_mₑ": {"at 4° from a": 0.93, "along b": 0.98, "at 4° from the normal to the ab plane": 8.6}, "hole_density_of_states_mass_mₑ": 4.4, "effective_density_of_valence_states_at_300_K_per_cm3": 2.3e+20, "valence_top_at": "zone-boundary point k = (1, 0, −0.5)", "distance_to_the_next_valence_band_eV": 0.28}, "structure": {"cell": {"a": 7.314, "b": 7.823, "c": 4.136, "beta": 111.16}, "sites": [["Au", "2a", 0, 0, 0], ["Np", "2b", 0, 0.5, 0], ["O", "2d", 0, 0.5, 0.5], ["O", "4g", 0, 0.2497, 0], ["O", "4i", 0.2089, 0, 0.8051]], "relaxed_in": "r²SCAN", "starting_structure": "a calculated one from the Alexandria database"}, "ground_state": {"method": "r²SCAN", "program": "dft", "energy_above_hull_meV_per_atom": 151, "magnetic_order": "none"}, "notes_on_the_results": {"notes": ["The gap of these bands, 0.71 eV, is well under HSE06's with spin–orbit coupling, 1.64, so their edges may be other states than the real ones, or have other shapes."], "on_the_method": {"known_error": "We have no test on bands as narrow as its electrons', whose masses depend strongly on the functional, and whose real carriers often hop as small polarons."}}, "run_times": {"this_property": ["r²SCAN single point with band energies (7 atoms, 192 k-points, bands at 144 k-points): 26 s on 4 vCPUs (Intel Xeon).", "r²SCAN single point with band energies, 4 runs (7 atoms, 192 k-points): from 9 s (bands at 320 k-points) to 15 s (bands at 301 k-points) on 16 vCPUs (Intel Xeon), summing to 48 s.", "BoltzTraP2, band interpolation and Boltzmann transport (7 atoms, 4 bands, 668 irreducible k-points): 10 s on 4 vCPUs (AMD EPYC).", "Together these used 15 vCPU-minutes."]}}